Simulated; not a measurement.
{"formula": "SrNp4O12", "space_group": "C2/m", "property": "electric field gradients and quadrupole couplings", "method": {"name": "r²SCAN+U (U = 1 eV on Np)", "program": "dft", "known_error": "In our tests on 74 crystals, none a known magnet or with a U, 83 quadrupole couplings lay typically 10% from the measured ones, but small ones can be far off, and in four salts with nearly degenerate d orbitals Fe's Mössbauer splittings were mostly 1.6 to 3 times too large."}, "notes": ["The gradients are for atoms at rest. Vzz is the tensor's principal value of largest size. A coupling is the size of eQVzz/h, for the isotope's tabulated quadrupole moment Q (Stone, IAEA, INDC(NDS)-0833, 2021). A site's number counts its element's sites in the structure's order.", "Spin–orbit coupling is left out, which can move the gradients at and beside Np. In our tests it moved some heavy elements' by next to nothing, and Bi's in Bi₂Se₃ by over half.", "The gradients are those of the magnetic state, whose order, uneven filling of the orbitals or slight distortion can give a site a gradient or an asymmetry that the structure's symmetry forbids. Where it makes a site's atoms differ, the largest is given. An NQR line leaves out the hyperfine field of that order, which would split it.", "The remaining notes are on the crystal's structure and ground state.", "The ground state's moments on neptunium are the spins alone, without the orbital moments that spin–orbit coupling brings. The real moments on neptunium, and their order, may be quite different, or they may vanish.", "With spin–orbit coupling a gap in r²SCAN+U is usually too narrow, so it needn't be nearer the real one than the gap without.", "r²SCAN+U can choose the wrong magnetic order, or give one to a crystal that really has none.", "With a U, an order of the f orbitals can distort a crystal far more than it really does."], "caution": "Some of these results are doubtful; see the notes after them.", "values": {"sites": {"Sr": {"Vzz_1e21_V_per_m2": 5.43, "asymmetry": 0.5, "isotope": "87Sr", "quadrupole_coupling_size_MHz": 40.1, "highest_NQR_line_MHz": 6.54}, "Np1": {"Vzz_1e21_V_per_m2": null}, "Np2": {"Vzz_1e21_V_per_m2": null}, "O1": {"Vzz_1e21_V_per_m2": -3.75, "asymmetry": 0.84, "Vzz_axis": "at 83° to its shortest bond (to Np)", "isotope": "17O", "quadrupole_coupling_size_MHz": 2.32, "highest_NQR_line_MHz": 0.63}, "O2": {"Vzz_1e21_V_per_m2": 4.68, "asymmetry": 0.69, "Vzz_axis": "along b (towards a neighbouring Np)", "isotope": "17O", "quadrupole_coupling_size_MHz": 2.9, "highest_NQR_line_MHz": 0.806}, "O3": {"Vzz_1e21_V_per_m2": 4.65, "asymmetry": 0.28, "Vzz_axis": "towards a neighbouring Np", "isotope": "17O", "quadrupole_coupling_size_MHz": 2.88, "highest_NQR_line_MHz": 0.85}, "O4": {"Vzz_1e21_V_per_m2": 4.37, "asymmetry": 0.25, "Vzz_axis": "along c (towards a neighbouring Np)", "isotope": "17O", "quadrupole_coupling_size_MHz": 2.7, "highest_NQR_line_MHz": 0.801}}}, "structure": {"cell": {"a": 11.598, "b": 8.344, "c": 8.295, "beta": 133.31}, "sites": [["Sr", "2a", 0, 0, 0], ["Np", "4e", 0.25, 0.25, 0], ["Np", "4f", 0.25, 0.25, 0.5], ["O", "4i", 0.2176, 0, 0.4289], ["O", "4i", 0.2379, 0, 0.0277], ["O", "8j", 0.0253, 0.2495, 0.8154], ["O", "8j", 0.231, 0.2298, 0.7203]], "relaxed_in": "r²SCAN+U (U = 1 eV on Np)", "starting_structure": "a calculated one from the Alexandria database"}, "ground_state": {"method": "r²SCAN+U", "program": "dft", "energy_above_hull_meV_per_atom": 74, "magnetic_order": "antiferromagnetic"}, "notes_on_the_results": {"notes": ["In 10²¹ V/m², Vzz comes out as +35.1 (asymmetry 0.89) at Np1 and +43.5 (asymmetry 0.74) at Np2. That isn't given as a value, since the f shell may be partly filled, and this calculation can't be relied on for which of its orbitals are filled.", "By Löwdin's projections, O2's p orbital along the axis of Vzz holds 1.46 electrons, and the two across it 1.64 each on average; O3's p orbital along the axis of Vzz holds 1.44 electrons, and the two across it 1.61 each on average; O4's p orbital along the axis of Vzz holds 1.45 electrons, and the two across it 1.62 each on average. These counts move charge from anions to cations, so they compare only between sites with like neighbours, and to about 0.03 electron. In our tests an imbalance of under 0.2 electron followed the gradient poorly.", "Where the asymmetry is near 1, Vzz's sign and axis say little.", "The remaining notes are on the crystal's structure and ground state.", "The crystal's relaxation began in space group I4/mmm with 17 atoms in the primitive cell, and didn't keep that symmetry.", "The electrons with a U may settle in several states, and this is the lowest that a search found in this cell."]}, "run_times": {"this_property": ["r²SCAN+U single point with electric field gradients (17 atoms, 144 k-points, spin-polarised): 2.6 min on 16 vCPUs (Intel Xeon).", "r²SCAN+U single point (17 atoms, 144 k-points, spin-polarised): 80 s on 16 vCPUs (Intel Xeon).", "Together these used 63 vCPU-minutes."]}}